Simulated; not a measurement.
{"formula": "BaNiO3", "space_group": "P6_3/mmc", "property": "relaxed structure and formation energy", "method": {"name": "r²SCAN+U (U = 2.4 eV on Ni)", "program": "dft", "known_error": "On oxides and halides with a U in our tests, it missed measured formation enthalpies by 0.03 eV per atom and volumes by 1% on average. Its competing phases and elements may have used any of our builds. Put on one zero, their energies agreed within 0.13 meV per atom in nine of ten, but about one magnetic run in fifty ended in another state."}, "notes": ["A learned potential took the relaxation's first steps, and DFT finished it. No distortion of lower symmetry was looked for, except any that an order of spins or orbitals brings, so the crystal may be unstable against one.", "The hull is built from a list of measured and predicted phases of these elements, in the same method. Most of those were relaxed by a learned potential and then loosely by DFT, which in a few left the potential's cell as it was.", "The energies of the metals with a U, and of O₂, F₂ and Cl₂, each have a shift that is fitted to measured formation enthalpies.", "The formation energy is relative to bcc Ba, Ni's fitted energy and O₂'s fitted energy.", "In a compound of low-spin Fe, Co or Ni without moments, the gap in r²SCAN+U can be too wide as well as too narrow."], "values": {"formation_energy_eV_per_atom": -1.875, "energy_above_hull_meV_per_atom": 0, "band_gap_eV": 1.95, "gap_is_direct": false, "least_direct_gap_eV": 2.0, "density_g_per_cm3": 6.13, "volume_Å3_per_atom": 13.21, "magnetic_order": "none", "dimensions_of_bonding": 3, "is_polar": false, "nearest_neighbours_Å": {"Ni–O": 1.87, "Ba–O": 2.83}, "neighbours": {"Ba": "12 O (6 at 2.83 and 6 at 3.01 Å) [BaO₁₂ anticuboctahedron]", "Ni": "6 O at 1.87 Å [NiO₆ octahedron, angles 84 to 96°]", "O": "2 Ni at 1.87 Å (79° apart) and 4 Ba (2 at 2.83 and 2 at 3.01 Å)"}, "shortest_distances_of_other_pairs_Å": {"Ni–Ni": 2.39, "Ba–Ni": 3.47}, "lowest_mixture_of_other_formulas": [{"formula": "BaO2", "space_group": "I4/mmm", "share_of_atoms": 0.41, "formation_energy_eV_per_atom": -2.186, "structure_is_from": "the Materials Project"}, {"formula": "Ni7O8", "space_group": "Fm-3m", "share_of_atoms": 0.316, "formation_energy_eV_per_atom": -1.166, "structure_is_from": "our own calculations"}, {"formula": "Ba6Ni5O15", "space_group": "R32", "share_of_atoms": 0.274, "formation_energy_eV_per_atom": -1.977, "structure_is_from": "the Materials Project"}], "energy_above_that_mixture_meV_per_atom": -69}, "measured": ["Measured at an unlisted temperature: a = 5.629 Å and c = 4.811 Å (Takeda et al., Acta Crystallographica B 32, 2464, 1976; COD 2106603). The relaxed volume is 0.1% larger. In the measured cell, the relaxed fractional coordinates put every atom within 0.01 Å of its measured place.", "Measurements find no magnetic order, down to 1.8 K, by magnetisation measurements, on crystals annealed in oxygen (Jin et al., arXiv:2306.05488, 2023).", "Measured: volume 13.20 Å³/atom (diffraction)."], "structure": {"cell": {"a": 5.65, "c": 4.779}, "sites": [["Ba", "2c", "1/3", "2/3", 0.25], ["Ni", "2a", 0, 0, 0], ["O", "6h", 0.8531, 0.7062, 0.25]], "relaxed_in": "r²SCAN+U (U = 2.4 eV on Ni)", "before_relaxation": {"source": "a calculated one from the Materials Project", "space_group": "P6_3mc", "cell": {"a": 5.678, "c": 4.783}, "sites": [["Ba", "2b", "1/3", "2/3", 0], ["Ni", "2a", 0, 0, 0.2392], ["O", "6c", 0.1465, 0.8535, 0.489]]}}, "notes_on_the_results": {"notes": ["The crystal's relaxation began in space group P6_3mc with 10 atoms in the primitive cell, and ended within 0.03 Å of the higher symmetry of space group P6_3/mmc.", "Through its 12 O, Ba shares faces with 8 Ba and 6 Ni, and corners with 6 Ba and 6 Ni. Through its 6 O, Ni shares faces with 6 Ba and 2 Ni, and corners with 6 Ba.", "Learned potentials relaxed some other structures of this formula and put them higher, and DFT didn't calculate them. The nearest is in space group R-3m, and is estimated to lie about 70 meV per atom higher.", "The relaxed crystal is itself among the listed phases, one from the Materials Project, and the Materials Project or the COD lists a sample in its space group.", "No moments survive from a start with parallel spins.", "Occupations of the d shells' natural orbitals, out of 1 for each spin, with U = 2.4 eV on Ni: Ni, 1.00, 0.99 × 2, 0.54 × 2 in both spins.", "The band gap is indirect, from Γ to a point near k = (0.5, 0, 0.36). The least direct gap lies at Γ. Here k is in the reciprocal axes of the conventional cell."]}, "run_times": {"relaxation_and_ground_state": ["r²SCAN+U single point, 3 runs (10 atoms): from 9 s to 12 s (both of those: 80 k-points, spin-polarised) on 4 vCPUs (AMD EPYC), summing to 32 s.", "r²SCAN+U relaxation (10 atoms, 80 k-points, 6 steps): 16 s on 4 vCPUs (AMD EPYC).", "r²SCAN+U single point with band energies, 2 runs (10 atoms, 392 k-points): 9 s (bands at 12 k-points) and 16 s (bands at 69 k-points) on 4 vCPUs (AMD EPYC).", "Together these used 4.9 vCPU-minutes."]}}